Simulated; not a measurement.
{"formula": "Cu2ZnGeSe4", "space_group": "I-42m", "property": "band gap", "method": {"name": "HSE06, without phonons or spin–orbit coupling, but for the values that name the coupling", "program": "dft", "known_error": "In our tests on 80 compounds of Cu or Ag, HSE06 missed the measured gap by 0.35 eV on average, and was usually too narrow."}, "notes": ["The change that spin–orbit coupling makes to the gap is from HSE06 made self-consistent with it."], "values": {"band_gap_eV": 0.81, "gap_type": "direct", "valence_top_at": "Γ", "conduction_bottom_at": "Γ", "least_direct_gap_eV": 0.81, "band_gap_with_spin_orbit_eV": 0.72, "least_direct_gap_with_spin_orbit_eV": 0.72}, "measured": ["Measured on ZnCu2GeSe4 (I-4): band gap 1.38 eV (powder, diffuse reflectance).", "Measured on Cu2ZnGeSe4 (tetragonal): band gap 1.63 eV.", "Measured on Cu2ZnGeSe4 (phase not stated): band gap 1.57 eV (300 K, direct, average or recommended value)."], "structure": {"cell": {"a": 5.578, "c": 11.192}, "sites": [["Cu", "4d", 0, 0.5, 0.25], ["Zn", "2a", 0, 0, 0], ["Ge", "2b", 0, 0, 0.5], ["Se", "8i", 0.245, 0.245, 0.3709]], "relaxed_in": "r²SCAN", "starting_structure": "a calculated one from the Materials Project"}, "ground_state": {"method": "r²SCAN", "program": "dft", "energy_above_hull_meV_per_atom": 8, "band_gap_eV": 0.09, "magnetic_order": "none"}, "run_times": {"this_property": ["HSE06 single point with band energies, 2 runs (8 atoms, 5×5×5 k-mesh): 37 s (bands at 1 k-point) and 89 s (bands at 3 k-points) on 16 vCPUs.", "HSE06 single point (8 atoms, 5×5×5 k-mesh): 53 s on 16 vCPUs (Intel Xeon).", "r²SCAN+SOC single point with band energies (8 atoms, 147 k-points, with a search for the band edges): 1.8 min on 16 vCPUs (Intel Xeon).", "HSE06+SOC single point (8 atoms, 5×5×5 k-mesh): 6.2 min on 16 vCPUs (Intel Xeon).", "HSE06+SOC single point with band energies (8 atoms, 5×5×5 k-mesh, bands at 3 k-points): 5.8 min on 32 vCPUs (Intel Xeon).", "Together these used 6.0 vCPU-hours."]}}